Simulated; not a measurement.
{"formula": "La2Ir3PdAl4", "space_group": "P-4m2", "property": "relaxed structure and formation energy", "method": {"name": "r²SCAN", "program": "dft", "known_error": "On alloys and other crystals with few anions or none in our tests, it missed measured formation enthalpies by 0.05 eV per atom and volumes by 1.5% on average. Its competing phases and elements may have used any of our builds. Put on one zero, their energies agreed within 0.13 meV per atom in nine of ten, but about one magnetic run in fifty ended in another state."}, "notes": ["A learned potential took the relaxation's first steps, and DFT finished it. No distortion of lower symmetry was looked for, except any that an order of spins or orbitals brings, so the crystal may be unstable against one.", "The values with spin–orbit coupling rest on a further run, with no atom moved. All the others leave it out.", "The hull is built from a list of measured and predicted phases of these elements, in the same method. Most of those were relaxed by a learned potential and then loosely by DFT, which in a few left the potential's cell as it was.", "In our tests the cohesive energies of 22 transition metals missed by 0.4 eV per atom on average, and a compound carries its elements' errors in proportion.", "The states at the Fermi level are averaged over about 0.1 eV.", "A label such as Ir1 counts that element's sites, in the structure's order.", "Our list of phases has no other structure of this formula, so none was compared."], "values": {"formation_energy_eV_per_atom": -0.939, "energy_above_hull_meV_per_atom": 9, "cohesive_energy_eV_per_atom": 5.71, "band_gap_eV": 0.0, "states_at_fermi_level_per_eV_per_atom": 0.61, "unenhanced_sommerfeld_coefficient_mJ_per_K2_per_mol_of_atoms": 1.43, "density_g_per_cm3": 9.34, "volume_Å3_per_atom": 19.01, "magnetic_order": "none", "formation_energy_with_spin_orbit_eV_per_atom": -0.93, "band_gap_with_spin_orbit_eV": 0.0, "states_at_fermi_level_with_spin_orbit_per_eV_per_atom": 0.59, "dimensions_of_bonding": 3, "is_polar": false, "nearest_neighbours_Å": {"Ir–Al": 2.49, "Pd–Al": 2.49, "La–Ir": 3.26}, "neighbours": {"La": "6 Ir (4 at 3.26 and 2 at 3.36 Å), 8 Al (4 at 3.30 and 4 at 3.38 Å) and 2 Pd at 3.36 Å", "Ir1": "4 Al at 2.49 Å, 4 Pd at 3.02 Å and 4 La at 3.36 Å [distorted cuboctahedron]", "Ir2": "5 Al at 2.55 Å and 4 La at 3.26 Å", "Pd": "4 Al at 2.49 Å, 4 Ir at 3.02 Å and 4 La at 3.36 Å [distorted cuboctahedron]", "Al1 and Al2": "4 Ir at 2.55 Å, 4 Al at 3.02 Å and 4 La at 3.38 Å [distorted cuboctahedron]", "Al3": "3 Ir (2 at 2.49 and 1 at 2.55 Å), 2 Pd at 2.49 Å and 4 La at 3.30 Å"}, "lowest_mixture_of_other_formulas": [{"formula": "LaIr2Al2", "space_group": "P4/nmm", "share_of_atoms": 0.625, "formation_energy_eV_per_atom": -0.966, "structure_is_from": "OQMD"}, {"formula": "La3Pd4Al4", "space_group": "Immm", "share_of_atoms": 0.275, "formation_energy_eV_per_atom": -0.875, "structure_is_from": "Alexandria"}, {"formula": "IrAl", "space_group": "Pm-3m", "share_of_atoms": 0.1, "formation_energy_eV_per_atom": -1.037, "structure_is_from": "the Materials Project"}], "energy_above_that_mixture_meV_per_atom": 9}, "structure": {"cell": {"a": 4.269, "c": 10.433}, "sites": [["La", "2g", 0, 0.5, 0.249], ["Ir", "1a", 0, 0, 0], ["Ir", "2g", 0, 0.5, 0.6337], ["Pd", "1b", 0.5, 0.5, 0], ["Al", "1c", 0.5, 0.5, 0.5], ["Al", "1d", 0, 0, 0.5], ["Al", "2g", 0, 0.5, 0.8778]], "relaxed_in": "r²SCAN", "before_relaxation": {"source": "a calculated one from the Alexandria database", "space_group": "P-4m2", "cell": {"a": 4.298, "c": 10.428}, "sites": [["La", "2g", 0, 0.5, 0.2483], ["Ir", "1a", 0, 0, 0], ["Ir", "2g", 0, 0.5, 0.6336], ["Pd", "1b", 0.5, 0.5, 0], ["Al", "1c", 0.5, 0.5, 0.5], ["Al", "1d", 0, 0, 0.5], ["Al", "2g", 0, 0.5, 0.8771]]}}, "notes_on_the_results": {"notes": ["The formation energy is relative to double hcp La, fcc Ir, fcc Pd (ferromagnetic in r²SCAN, unlike the real metal; the moments lower that metal by about 10 meV per Pd atom) and fcc Al.", "No lower state came from starting with parallel or opposed spins."]}, "run_times": {"relaxation_and_ground_state": ["The learned potential PET-MAD, first guess at the structure, which DFT may not use (10 atoms): 17 s on 4 vCPUs (AMD EPYC).", "r²SCAN single point, 8 runs (10 atoms): from 10 s (196 k-points, light settings) to 29 s (192 k-points, spin-polarised, light settings) on 4 vCPUs (AMD EPYC), summing to 2.5 min.", "r²SCAN single point, 4 runs (20 atoms, spin-polarised, light settings): from 16 s (98 k-points) to 26 s (96 k-points) on 16 vCPUs (AMD EPYC), summing to 76 s.", "r²SCAN relaxation (10 atoms, 196 k-points, 5 steps): 28 s on 4 vCPUs (AMD EPYC).", "r²SCAN single point with band energies (10 atoms, 256 k-points, bands at 126 k-points): 14 s on 16 vCPUs (AMD EPYC).", "r²SCAN single point with density of states (10 atoms, 147 k-points, 1,176-point k-mesh for the density of states): 24 s on 4 vCPUs (AMD EPYC).", "r²SCAN+SOC single point with density of states (10 atoms, 147 k-points, 1,176-point k-mesh for the density of states): 33 s on 16 vCPUs (AMD EPYC).", "Together these used 48 vCPU-minutes."]}}